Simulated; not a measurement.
{"subject": "Diffusion of one In adatom on Ni(111)", "series": ["Adatoms on Ni(111), in which the adatom changes", "In adatoms on metals' close-packed faces, in which the substrate's metal changes"], "substrate": "The cell has Ni₆₄ and one adatom, in 10.05 × 10.05 Å at 60°, and is 22.0 Å high. It was cut from the fcc crystal (a = 3.554 Å in RPBE), with close-packed rows along x, and its lowest 32 atoms are held. In RPBE the slab's moments of over 0.3 μB are all parallel. The clean slab was relaxed in each semilocal method, also from one random shake, which found nothing lower by over 0.02 eV. No other reconstruction was tried, whatever the real face does.", "method": {"RPBE": "Plane-wave PAW in the DFT code, with a cutoff of 420 eV (the middle of a smooth one), 3 × 3 k-points centred on Γ, Gaussian smearing of 0.15 eV extrapolated to zero, and a dipole correction. Spin is collinear, with a free moment. Each site and saddle is converged to 0.03 eV/Å on DFT's own forces, and each saddle's DFT curvature along its path is negative or nearly zero, unless a doubt says otherwise. Forces had an SCF tolerance of 1e-6 eV an atom, which is looser than the default. Each energy had the default, and the program's search for lower electronic states. In a magnetic slab that search keeps the order of the slab's moments.", "r²SCAN+rVV10": "Converged in the same way at its own lattice constant (-2.5%), with a cutoff of 510 eV. Its points began at RPBE's, and it had no search of its own for other sites or paths.", "search": "The learned potential PET-OMat-S v1.0.0, corrected to this case's 11 RPBE points, proposed the structures. From 6 unlike places it found 2 sites and traced 1 path between sites, and 4 exchanges with one surface atom, of which DFT followed the lowest if it came within about 0.6 eV of the hops. Every energy here is DFT's, but which sites a saddle joins, and the stability of each point in other directions, rest on that corrected potential. An exchange that DFT didn't follow can still end far below the adatom's lowest site.", "left_out": "The energies have no zero-point or thermal part, and no spin–orbit coupling. The cell is neutral, and the surface has no defects but those named."}, "known_errors": ["Against 87 measured barriers on flat faces, mostly of metals, r²SCAN+rVV10's median error is 26% (0.08 eV), more often too high than too low, which misses our mark of 20%. Between cases that share an adatom or a substrate and differ by over 0.1 eV, it has the right order in 169 of 186 pairs, with a mean error of 47% of the mean difference. The measurements have errors too, and those of different laboratories sometimes differ severalfold. On the 67 that all three have, the median errors are 25% in r²SCAN+rVV10, 26% in PBEsol and 19% in RPBE.", "Against 26 measured adsorption energies of metal atoms, nearly all on metals, r²SCAN+rVV10's median error is 26% (0.53 eV; always guessing the measured median gives 15%), and it binds too strongly in 21. That misses our mark of 10%.", "A harder search from other starts, begun on another potential, was made for 24 random cases of this sort. It changed none of 31 barriers by over 0.03 eV, and 2 more had a value in only one of the searches. Rearranged structures are only met by chance, and it met one over 0.1 eV below the usual search's lowest in 1 of those cases. In one its lowest site was 1.6 eV (20%) higher.", "In 15 random cases on flat metals, two more layers with a finer k-mesh and more vacuum changed barriers by a mean of 0.01 eV (2% of their mean size) and at most 0.03 eV, and adsorption energies by a mean of 0.04 eV (1% or less of their mean size) and at most 0.14 eV. In 1 case the larger cell gave no barrier. In one more the two cells' lowest sites were unlike structures, 2.8 eV apart.", "In 11 random cases on flat metals, a wider cell changed barriers by a mean of 0.01 eV (3% of their mean size) and at most 0.07 eV, and adsorption energies by a mean of 0.04 eV (1% of their mean size) and at most 0.11 eV. In one more the two cells' lowest sites were unlike structures, 1.1 eV apart."], "meanings": "An adsorption energy is from the clean slab and the free atom, and is negative where the atom binds. A barrier for hopping is the highest saddle on the lowest route that was found from the adatom's lowest site to a copy of it, less that site's energy. A structure counts as rearranged, and not as a site, if an atom of the slab has left its place, or if the adatom lies over 2 Å below where it would touch the slab from above (by covalent radii).", "energies_eV": {"barrier for hopping, in the easiest direction": {"RPBE": 0.027, "r²SCAN+rVV10": 0.048}, "adsorption energy": {"RPBE": -2.675, "r²SCAN+rVV10": -3.414}}, "rates_per_second": {"about": "At 25, 100, 250 and 400 °C, for crossing one copy of that saddle from the site that its barrier counts from, by transition-state theory with no tunnelling or recrossing. Every method takes RPBE's prefactors, which treat the adatom alone, on a held slab, as a quantum harmonic oscillator. The prefactors haven't been checked against measurements, and an error of 0.1 eV in a barrier changes a rate 49-fold at 25 °C and 5.6-fold at 400 °C.", "hopping, in the easiest direction": {"prefactor": "7.7e11, 7.7e11, 7.7e11, 7.7e11 (from vibrations of 1.0, 1.0 and 3.0 THz at the site, and 1.3 and 3.0 THz across the saddle)", "RPBE": "2.7e11, 3.3e11, 4.2e11, 4.8e11", "r²SCAN+rVV10": "1.2e11, 1.7e11, 2.7e11, 3.4e11"}}, "routes_in_RPBE": {"barrier for hopping, in the easiest direction": "Routes of this height span the whole plane. On the corrected potential one of them has 2 moves, of 1.4 and 1.5 Å, and advances by (-2.5, 0.0) Å."}, "sites_and_saddles_in_RPBE": {"lowest site": {"place": "an fcc hollow (above no atom of the second layer)", "nearest_neighbours_A": "1 Ni at 2.69, 2 Ni at 2.70", "height_over_the_clean_slab's_outermost_atom_A": 2.28, "most_displaced_atom_of_the_slab": "Ni, by 0.02 Å", "adatom's_Bader_charge_e": 0.41, "adatom's_Hirshfeld_moment_muB_along_the_top_layer's": -0.12, "change_in_the_work_function_eV": -0.48, "atoms_around_the_adatom_A": "In 0.00 0.00 0.00; Ni -1.26 -0.72 -2.27; Ni 1.27 -0.72 -2.27; Ni 0.01 1.47 -2.27; Ni 0.01 -2.90 -2.26; Ni -2.51 1.46 -2.26; Ni 2.52 1.46 -2.26"}, "saddle of the hop": {"energy_over_the_lowest_site_eV": 0.027, "place": "a bridge", "nearest_neighbours_A": "2 Ni at 2.64, 1 Ni at 3.13, 1 Ni at 3.14", "height_over_the_clean_slab's_outermost_atom_A": 2.3, "most_displaced_atom_of_the_slab": "Ni, by 0.03 Å", "adatom's_Bader_charge_e": 0.41, "adatom's_Hirshfeld_moment_muB_along_the_top_layer's": -0.12, "change_in_the_work_function_eV": -0.49, "adatom's_rough_share_of_the_motion_along_the_path": 0.99, "atoms_around_the_adatom_A": "In 0.00 0.00 0.00; Ni -0.63 -1.11 -2.31; Ni 0.65 1.10 -2.31; Ni -1.87 1.08 -2.27; Ni 1.88 -1.09 -2.27; Ni -3.14 -1.09 -2.29; Ni -0.62 3.27 -2.29; Ni 0.64 -3.27 -2.29; Ni 3.15 1.09 -2.29"}, "other site 1": {"energy_over_the_lowest_site_eV": 0.001, "place": "an hcp hollow (above an atom of the second layer)", "nearest_neighbours_A": "3 Ni at 2.70", "height_over_the_clean_slab's_outermost_atom_A": 2.27, "most_displaced_atom_of_the_slab": "Ni, by 0.02 Å", "adatom's_Bader_charge_e": 0.41, "adatom's_Hirshfeld_moment_muB_along_the_top_layer's": -0.12, "change_in_the_work_function_eV": -0.48, "atoms_around_the_adatom_A": "In 0.00 0.00 0.00; Ni 0.00 -1.46 -2.26; Ni 1.27 0.74 -2.26; Ni -1.28 0.74 -2.26; Ni 2.51 -1.45 -2.26; Ni -2.52 -1.45 -2.26; Ni 0.00 2.91 -2.26"}}, "clean_surface": {"work_function_eV": {"RPBE": 4.86, "r²SCAN+rVV10": 4.98}, "top_layer's_d_band_centre_from_the_Fermi_level_eV": {"RPBE": {"Ni": -1.41}}, "largest_Hirshfeld_moment_of_an_atom_muB": {"RPBE": 0.71, "r²SCAN+rVV10": 0.84}}, "free_atom": {"moment_muB": {"RPBE": 1.0, "r²SCAN+rVV10": 1.0}}, "run_times": ["r²SCAN+rVV10 relaxation of a bulk metal in the DFT code (1 atoms): 9 s on 8 vCPUs (AMD EPYC).", "r²SCAN+rVV10 relaxation of a clean slab (64 atoms): 390 s on 16 vCPUs (AMD EPYC).", "RPBE relaxation of a bulk metal in the DFT code (1 atoms): 8 s on 8 vCPUs (AMD EPYC).", "RPBE relaxation of a clean slab, 2 runs (64 atoms): 31 to 157 s each on 16 vCPUs (AMD EPYC).", "search for sites and paths on the learned potential PET-OMat-S v1.0.0 (65 atoms): 108 s on 8 vCPUs (AMD EPYC).", "RPBE single points that steer the search in the DFT code, 3 runs (65 atoms): 119 to 210 s each on 16 vCPUs (AMD EPYC, AMD EPYC 9755, Intel Xeon).", "search for sites and paths on the learned potential PET-OMat-S v1.0.0, corrected to the DFT points so far, 2 runs (65 atoms): 123 to 166 s each on 8 vCPUs (AMD EPYC).", "RPBE points that settle a minimum, and its search for lower states, in the DFT code, 2 runs (65 atoms): 186 to 540 s each on 16 vCPUs (AMD EPYC, Intel Xeon).", "RPBE points that settle a saddle, and its search for lower states, in the DFT code (65 atoms): 384 s on 16 vCPUs (Intel Xeon).", "RPBE single point of a clean slab, with the search for lower states, in the DFT code (64 atoms): 146 s on 16 vCPUs (AMD EPYC).", "RPBE states of a free atom in the DFT code (1 atoms): 86 s on 8 vCPUs (AMD EPYC).", "RPBE single points for the adatom's vibrations in the DFT code, 2 runs (65 atoms): 263 to 333 s each on 16 vCPUs (AMD EPYC, Intel Xeon 6975P-C).", "r²SCAN+rVV10 single point of a clean slab, with the search for lower states, in the DFT code (64 atoms): 299 s on 16 vCPUs (AMD EPYC).", "r²SCAN+rVV10 states of a free atom in the DFT code (1 atoms): 201 s on 8 vCPUs (AMD EPYC).", "r²SCAN+rVV10 points that settle a minimum, and its search for lower states, in the DFT code, 2 runs (65 atoms): 611 to 888 s each on 16 vCPUs (AMD EPYC, Intel Xeon).", "r²SCAN+rVV10 points that settle a saddle, and its search for lower states, in the DFT code (65 atoms): 1,421 s on 16 vCPUs (Intel Xeon)."]}